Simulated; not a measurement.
{"formula": "NaPb2LaSe4", "space_group": "P2/m", "property": "effective masses", "method": {"name": "r²SCAN+rVV10 without spin–orbit coupling or phonons, as the bare bands' conductivity masses, averaged over each edge's carriers at 300 K", "program": "The DFT code and BoltzTraP2 26.3.1", "known_error": "Without spin–orbit coupling, masses in compounds of Tl, Pb, Bi, Po or At can be far off, and in our tests on two lead chalcogenides were about four times the measured ones or more."}, "notes": ["A carrier's mass is the harmonic mean over directions.", "The distance to the next band is the least at one k-point, among the states within 0.1 eV of the edge.", "Spin–orbit coupling on its heavy atoms can change the masses markedly.", "Coordinates of k are in the reciprocal axes of the conventional cell.", "The remaining notes are on the crystal's structure and ground state.", "Without spin–orbit coupling, the gap in r²SCAN+rVV10 of a compound of Pb, Bi or Po can be far wider than the real one, as it is in PbTe and Bi₂Te₃.", "With spin–orbit coupling a gap in r²SCAN+rVV10 is usually too narrow, so it needn't be nearer the real one than the gap without."], "values": {"electron_mass_mₑ": 0.5, "electron_masses_by_direction_mₑ": {"along b": 0.24, "at 20° from the normal to the bc plane": 0.63, "at 20° from c": 4.0}, "electron_density_of_states_mass_mₑ": 0.69, "effective_density_of_conduction_states_at_300_K_per_cm3": 1.4e+19, "conduction_bottom_at": "zone-boundary point k = (0, 0, 0.5)", "distance_to_the_next_conduction_band_eV": 0.41, "hole_mass_mₑ": 0.65, "hole_masses_by_direction_mₑ": {"at 4° from c": 0.42, "at 4° from the normal to the bc plane": 0.6, "along b": 1.7}, "hole_density_of_states_mass_mₑ": 0.62, "effective_density_of_valence_states_at_300_K_per_cm3": 1.2e+19, "valence_top_at": "zone-boundary point k = (0, 0, 0.5)", "distance_to_the_next_valence_band_eV": 0.48}, "structure": {"cell": {"a": 7.357, "b": 4.333, "c": 7.54, "beta": 108.82}, "sites": [["Na", "1a", 0, 0, 0], ["Pb", "1f", 0, 0.5, 0.5], ["Pb", "1g", 0.5, 0, 0.5], ["La", "1e", 0.5, 0.5, 0], ["Se", "2m", 0.2535, 0, 0.7594], ["Se", "2n", 0.2526, 0.5, 0.2438]], "relaxed_in": "r²SCAN+rVV10", "starting_structure": "a calculated one from the Alexandria database"}, "ground_state": {"method": "r²SCAN+rVV10", "program": "dft", "energy_above_hull_meV_per_atom": 28, "magnetic_order": "none"}, "run_times": {"this_property": ["r²SCAN+rVV10 single point with band energies, 5 runs (8 atoms, 48 k-points): from 11 s (bands at 72 k-points) to 18 s (bands at 254 k-points) on 16 vCPUs (Intel Xeon), summing to 72 s.", "r²SCAN+rVV10 single point with band energies (8 atoms, 48 k-points, bands at 20 k-points): 13 s on 4 vCPUs (Intel Xeon).", "BoltzTraP2, band interpolation and Boltzmann transport (8 atoms, 3 bands, 589 irreducible k-points): 23 s on 4 vCPUs (AMD EPYC).", "Together these used 22 vCPU-minutes."]}}